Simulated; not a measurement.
{"subject": "Diffusion of one Al adatom at a close-packed step of Ir(100)", "series": ["Adatoms at a close-packed step of Ir(100), in which the adatom changes", "Al adatoms at a close-packed step of metals' fcc (100) faces, in which the substrate's metal changes"], "substrate": "The cell has Ir₈₀ and one adatom, in 10.84 × 12.42 Å at 84°, and is 23.5 Å high. It was cut from the fcc crystal (a = 3.834 Å in r²SCAN+rVV10), with close-packed rows along x, and its lowest 40 atoms are held. The slab is the vicinal (9 1 1) face, whose straight steps have no kinks and lie only four or five rows apart. The clean slab was relaxed in each semilocal method, also from one random shake, which found nothing lower by over 0.02 eV. No other reconstruction was tried, whatever the real face does.", "method": {"r²SCAN+rVV10": "Plane-wave PAW in the DFT code, with a cutoff of 570 eV (the middle of a smooth one), 3 × 3 k-points centred on Γ, Gaussian smearing of 0.15 eV extrapolated to zero, and a dipole correction. Sites and saddles were run without spin, unless a test of each found a lower magnetic state. Each site and saddle is converged to 0.03 eV/Å on DFT's own forces, and each saddle's DFT curvature along its path is negative or nearly zero, unless a doubt says otherwise. Forces had an SCF tolerance of 1e-6 eV an atom, which is looser than the default. Each energy had the default, and the program's search for lower electronic states.", "PBEsol": "Converged in the same way at its own lattice constant (-0.1%), with a cutoff of 420 eV. Its points began at r²SCAN+rVV10's, and it had no search of its own for other sites or paths.", "RPBE": "Converged in the same way at its own lattice constant (+1.4%), with a cutoff of 420 eV. Its points began at r²SCAN+rVV10's, and it had no search of its own for other sites or paths.", "search": "The learned potential PET-MAD-S v1.6.0 and then PET-OMAD-S v1.0.0, corrected to this case's 38 r²SCAN+rVV10 points, proposed the structures. From 23 unlike places it found 4 sites and traced 6 paths between sites, and 1 exchange with one surface atom, of which DFT followed the lowest if it came within about 0.6 eV of the hops. Every energy here is DFT's, but which sites a saddle joins, and the stability of each point in other directions, rest on that corrected potential.", "left_out": "The energies have no zero-point or thermal part, and no spin–orbit coupling. The cell is neutral, and the surface has no defects but those named."}, "known_errors": ["Against 5 measured barriers along steps, r²SCAN+rVV10's median error is 35% (0.27 eV), and against 10 measured Ehrlich–Schwoebel barriers it is 0.15 eV (120% of their mean size), with 0.68 eV the worst. PBEsol's are 39% and 136%, and RPBE's 30% and 98%. Always guessing the median measured value would err by 18% and 0.05 eV (44%), so both miss our marks. It was noticed afterwards that one measured descent probably counts from a trap at the step's brink. Counted so, r²SCAN+rVV10's median error falls to 0.10 eV (85%), which still misses. Real steps have kinks, at which descent can be easier. On flat faces, mostly of metals, r²SCAN+rVV10's barriers have a median error of 26% against 87 measurements, which misses our mark of 20%.", "Against 26 measured adsorption energies of metal atoms, nearly all on metals, r²SCAN+rVV10's median error is 26% (0.53 eV; always guessing the measured median gives 15%), and it binds too strongly in 21. That misses our mark of 10%.", "A harder search from other starts, begun on another potential, was made for 7 random cases of this sort (1 slower one had not ended, and may do worse). It changed none of 27 barriers by over 0.03 eV, and 1 more had a value in only one of the searches. Rearranged structures are only met by chance, and it met one over 0.1 eV below the usual search's lowest in none of those cases.", "In 4 random cases at steps, one more layer with a finer k-mesh and more vacuum changed barriers by a mean of 0.02 eV (4% of their mean size) and at most 0.05 eV, and adsorption energies by a mean of 0.01 eV (1% or less of their mean size) and at most 0.01 eV. It changed one case's Ehrlich–Schwoebel barriers by more, from +0.09 to -0.06 eV by a hop, and from -0.07 to -0.16 by exchange. Wider terraces weren't tried. "], "meanings": "An adsorption energy is from the clean slab and the free atom, and is negative where the atom binds. The terrace's hop runs along the step, between the first and second rows behind the edge's own. A barrier for descending counts from the lowest site at the brink, or from the terrace's if the brink has none. An Ehrlich–Schwoebel barrier is the descent's saddle less that of the terrace's hop. In an exchange the adatom takes the place of an atom of the edge, and pushes it out to the step's foot. Exchange on the terrace and along the foot isn't covered, though on some (100) faces it is the terrace's easier move.", "energies_eV": {"barrier for hopping on the terrace": {"r²SCAN+rVV10": 1.167, "PBEsol": 1.123, "RPBE": 1.035}, "barrier for hopping along the step's foot": {"r²SCAN+rVV10": 0.8, "PBEsol": 0.767, "RPBE": 0.731}, "barrier for descending by a hop": {"r²SCAN+rVV10": 1.445, "PBEsol": 1.407, "RPBE": 1.258}, "Ehrlich–Schwoebel barrier, by a hop": {"r²SCAN+rVV10": 0.365, "PBEsol": 0.342, "RPBE": 0.28}, "barrier for descending by exchange": {"r²SCAN+rVV10": 1.659, "PBEsol": 1.767, "RPBE": 1.467}, "Ehrlich–Schwoebel barrier, by exchange": {"r²SCAN+rVV10": 0.58, "PBEsol": 0.702, "RPBE": 0.489}, "energy at the step's foot, from the terrace": {"r²SCAN+rVV10": -0.225, "PBEsol": -0.254, "RPBE": -0.194}, "adsorption energy at the step's foot": {"r²SCAN+rVV10": -6.275, "PBEsol": -6.193, "RPBE": -5.274}}, "agreement_between_methods": ["The barrier for hopping along the step's foot spans 0.069 eV among these 3 methods, or 9% of their mean size.", "The adsorption energy at the step's foot spans 1.001 eV among these 3 methods, or 17% of their mean size.", "Of descent by a hop and descent by exchange, descent by a hop is lower in r²SCAN+rVV10, PBEsol and RPBE.", "They agree on the sign of each energy that more than one of them gives."], "rates_per_second": {"about": "At 25, 100, 250 and 400 °C, for crossing one copy of that saddle from the site that its barrier counts from, by transition-state theory with no tunnelling or recrossing. Every method takes r²SCAN+rVV10's prefactors, which treat the adatom alone, on a held slab, as a quantum harmonic oscillator. The prefactors haven't been checked against measurements, and an error of 0.1 eV in a barrier changes a rate 49-fold at 25 °C and 5.6-fold at 400 °C.", "hopping on the terrace": {"prefactor": "8.9e12, 8.6e12, 8.5e12, 8.4e12 (from vibrations of 7.6, 7.7 and 9.5 THz at the site, and 6.7 and 9.9 THz across the saddle)", "r²SCAN+rVV10": "1.7e-7, 1.5e-3, 4.8e1, 1.5e4", "PBEsol": "9.2e-7, 5.9e-3, 1.3e2, 3.3e4", "RPBE": "2.8e-5, 9.1e-2, 9.1e2, 1.5e5", "fastest_over_slowest": "1.7e2, 61, 19, 9.7"}, "hopping along the step's foot": {"prefactor": "8.4e12, 8.3e12, 8.1e12, 8.1e12 (from vibrations of 6.7, 7.3 and 9.1 THz at the site, and 5.4 and 10.2 THz across the saddle)", "r²SCAN+rVV10": "2.5e-1, 1.3e2, 1.6e5, 8.3e6", "PBEsol": "9.1e-1, 3.6e2, 3.3e5, 1.5e7", "RPBE": "3.7e0, 1.1e3, 7.4e5, 2.7e7", "fastest_over_slowest": "15, 8.5, 4.6, 3.3"}, "descending by a hop": {"prefactor": "9.3e12, 9.0e12, 8.8e12, 8.7e12 (from vibrations of 7.4, 7.5 and 9.5 THz at the site, and 6.3 and 9.7 THz across the saddle)", "r²SCAN+rVV10": "3.5e-12, 2.7e-7, 1.1e-1, 1.3e2", "PBEsol": "1.5e-11, 9.0e-7, 2.5e-1, 2.6e2", "RPBE": "5.0e-9, 9.2e-5, 6.7e0, 3.3e3", "fastest_over_slowest": "1.4e3, 3.4e2, 63, 25"}, "descending by exchange": {"prefactor": "8.9e12, 8.6e12, 8.5e12, 8.4e12 (assumed to be that for hopping on the terrace, so these rates may be tenfold off or more)", "r²SCAN+rVV10": "8.0e-16, 3.4e-10, 8.8e-4, 3.2e0", "PBEsol": "1.2e-17, 1.2e-11, 8.0e-5, 4.9e-1", "RPBE": "1.4e-12, 1.3e-7, 6.2e-2, 8.7e1", "fastest_over_slowest": "1.2e5, 1.1e4, 7.8e2, 1.8e2"}}, "sites_and_saddles_in_r²SCAN+rVV10": {"terrace site": {"nearest_neighbours_A": "4 Ir at 2.48", "distance_beyond_the_edge's_row_A": -4.03, "height_over_the_edge's_row_A": 1.64, "most_displaced_atom_of_the_slab": "Ir, by 0.07 Å", "adatom's_Bader_charge_e": 1.67, "adatom's_Hirshfeld_moment_muB": 0.0, "change_in_the_work_function_eV": -0.33, "atoms_around_the_adatom_A": "Al 0.00 0.00 0.00; Ir 1.38 -1.14 -1.71; Ir -1.39 -1.14 -1.71; Ir -1.38 1.60 -1.30; Ir 1.38 1.60 -1.30; Ir 0.00 0.48 -3.32"}, "saddle on the terrace": {"energy_over_the_terrace_site_eV": 1.167, "nearest_neighbours_A": "2 Ir at 2.38", "distance_beyond_the_edge's_row_A": -4.01, "height_over_the_edge's_row_A": 2.03, "most_displaced_atom_of_the_slab": "Ir, by 0.07 Å", "adatom's_Bader_charge_e": 1.32, "adatom's_Hirshfeld_moment_muB": 0.0, "change_in_the_work_function_eV": -0.42, "adatom's_rough_share_of_the_motion_along_the_path": 0.98, "atoms_around_the_adatom_A": "Al 0.00 0.00 0.00; Ir 0.00 -1.11 -2.11; Ir 0.00 1.67 -1.70; Ir -2.72 1.62 -1.73; Ir 2.72 1.62 -1.73; Ir 2.72 -1.06 -2.12; Ir -2.72 -1.06 -2.12; Ir 1.35 0.53 -3.72; Ir -1.35 0.53 -3.72"}, "site at the brink": {"energy_over_the_terrace_site_eV": 0.087, "nearest_neighbours_A": "2 Ir at 2.48, 2 Ir at 2.49", "distance_beyond_the_edge's_row_A": -1.3, "height_over_the_edge's_row_A": 1.61, "most_displaced_atom_of_the_slab": "Ir, by 0.06 Å", "adatom's_Bader_charge_e": 1.65, "adatom's_Hirshfeld_moment_muB": 0.0, "change_in_the_work_function_eV": -0.34, "atoms_around_the_adatom_A": "Al 0.00 0.00 0.00; Ir -1.38 -1.16 -1.70; Ir 1.38 -1.16 -1.70; Ir 1.38 1.56 -1.36; Ir -1.38 1.56 -1.37; Ir 0.00 0.46 -3.33"}, "saddle of the descent by a hop": {"energy_over_the_terrace_site_eV": 1.532, "nearest_neighbours_A": "2 Ir at 2.39", "distance_beyond_the_edge's_row_A": 0.97, "height_over_the_edge's_row_A": 1.73, "most_displaced_atom_of_the_slab": "Ir, by 0.06 Å", "adatom's_Bader_charge_e": 1.26, "adatom's_Hirshfeld_moment_muB": 0.0, "change_in_the_work_function_eV": -0.43, "adatom's_rough_share_of_the_motion_along_the_path": 0.99, "atoms_around_the_adatom_A": "Al 0.00 0.00 0.00; Ir 1.39 -0.68 -1.81; Ir -1.39 -0.68 -1.81; Ir 0.00 0.98 -3.30; Ir 0.00 -1.76 -3.81; Ir 1.36 -3.37 -2.21; Ir -1.36 -3.37 -2.21"}, "saddle of the descent by exchange": {"energy_over_the_terrace_site_eV": 1.746, "nearest_neighbours_A": "1 Ir at 2.35, 1 Ir at 2.39, 1 Ir at 2.45", "distance_beyond_the_edge's_row_A": -0.86, "height_over_the_edge's_row_A": 1.07, "most_displaced_atom_of_the_slab": "Ir, by 1.29 Å, with its neighbours 1 Al at 2.39, 1 Ir at 2.49, 1 Ir at 2.54, 1 Ir at 2.73 Å", "adatom's_Bader_charge_e": 1.87, "adatom's_Hirshfeld_moment_muB": 0.0, "change_in_the_work_function_eV": -0.25, "adatom's_rough_share_of_the_motion_along_the_path": 0.56, "atoms_around_the_adatom_A": "Al 0.00 0.00 0.00; Ir -0.83 -1.79 -1.27; Ir -0.89 2.18 -0.37; Ir 2.02 1.10 -0.87; Ir 1.94 -1.64 -1.24; Ir 0.57 -0.05 -2.83; Ir -2.11 -0.06 -2.87; Ir -3.34 1.10 -0.89; Ir 0.60 2.68 -2.38; Ir -3.46 -1.63 -1.27"}, "site at the step's foot": {"energy_over_the_terrace_site_eV": -0.225, "nearest_neighbours_A": "2 Ir at 2.51, 1 Ir at 2.56, 1 Ir at 2.57, 1 Ir at 2.65", "distance_beyond_the_edge's_row_A": 2.71, "height_over_the_edge's_row_A": -0.11, "most_displaced_atom_of_the_slab": "Ir, by 0.08 Å", "adatom's_Bader_charge_e": 1.74, "adatom's_Hirshfeld_moment_muB": 0.0, "change_in_the_work_function_eV": -0.18, "atoms_around_the_adatom_A": "Al 0.00 0.00 0.00; Ir -1.40 -1.05 -1.80; Ir 1.41 -1.05 -1.80; Ir -1.36 1.63 -1.44; Ir 1.37 1.63 -1.44; Ir 0.01 -2.64 -0.26; Ir 0.01 0.59 -3.49; Ir -2.73 -2.70 -0.30; Ir 2.74 -2.70 -0.30"}, "saddle along the step's foot": {"energy_over_the_terrace_site_eV": 0.576, "nearest_neighbours_A": "1 Ir at 2.38, 1 Ir at 2.59, 2 Ir at 2.71", "distance_beyond_the_edge's_row_A": 2.4, "height_over_the_edge's_row_A": 0.28, "most_displaced_atom_of_the_slab": "Ir, by 0.19 Å", "adatom's_Bader_charge_e": 1.51, "adatom's_Hirshfeld_moment_muB": 0.0, "change_in_the_work_function_eV": -0.19, "adatom's_rough_share_of_the_motion_along_the_path": 0.99, "atoms_around_the_adatom_A": "Al 0.00 0.00 0.00; Ir 0.00 -0.72 -2.27; Ir 0.00 1.94 -1.72; Ir 1.36 -2.26 -0.60; Ir -1.36 -2.27 -0.60; Ir 2.74 -0.66 -2.10; Ir -2.74 -0.66 -2.10; Ir 2.72 1.98 -1.80; Ir -2.73 1.97 -1.80; Ir 1.35 0.95 -3.82; Ir -1.36 0.95 -3.82"}}, "clean_surface": {"work_function_eV": {"r²SCAN+rVV10": 5.59, "PBEsol": 5.56, "RPBE": 5.28}}, "free_atom": {"moment_muB": {"r²SCAN+rVV10": 1.0, "PBEsol": 1.0, "RPBE": 1.0}}, "run_times": ["r²SCAN+rVV10 relaxation of a bulk metal in the DFT code (1 atoms): 12 s on 8 vCPUs (AMD EPYC).", "r²SCAN+rVV10 relaxation of a clean slab (80 atoms): 917 s on 16 vCPUs (AMD EPYC).", "search for sites and paths on the learned potential PET-MAD-S v1.6.0 (81 atoms): 276 s on 8 vCPUs (Intel Xeon).", "r²SCAN+rVV10 single points that steer the search in the DFT code, 3 runs (81 atoms): 20 s each on one H100.", "search for sites and paths on the learned potential PET-OMAD-S v1.0.0, corrected to the DFT points so far, 3 runs (81 atoms): 204 to 318 s each on 8 vCPUs (AMD EPYC, Intel Xeon).", "r²SCAN+rVV10 points that settle a minimum, and its search for lower states, in the DFT code, 3 runs (81 atoms): 54 to 71 s each on one H100.", "r²SCAN+rVV10 points that settle a saddle, and its search for lower states, in the DFT code, 5 runs (81 atoms): 62 to 86 s each on one H100.", "r²SCAN+rVV10 single point of a clean slab, with the search for lower states, in the DFT code (80 atoms): 865 s on 16 vCPUs (AMD EPYC).", "r²SCAN+rVV10 states of a free atom in the DFT code (1 atoms): 332 s on 8 vCPUs (AMD EPYC).", "r²SCAN+rVV10 single points for the adatom's vibrations in the DFT code, 6 runs (81 atoms): 29 to 40 s each on one H100.", "PBEsol relaxation of a bulk metal in the DFT code (1 atoms): 8 s on 8 vCPUs (AMD EPYC).", "PBEsol relaxation of a clean slab, 2 runs (80 atoms): 46 to 311 s each on 16 vCPUs (AMD EPYC).", "PBEsol single point of a clean slab, with the search for lower states, in the DFT code (80 atoms): 323 s on 16 vCPUs (AMD EPYC).", "PBEsol states of a free atom in the DFT code (1 atoms): 65 s on 8 vCPUs (AMD EPYC).", "PBEsol points that settle a minimum, and its search for lower states, in the DFT code, 3 runs (81 atoms): 33 to 40 s each on one H100.", "PBEsol points that settle a saddle, and its search for lower states, in the DFT code, 4 runs (81 atoms): 32 to 43 s each on one H100.", "RPBE relaxation of a bulk metal in the DFT code (1 atoms): 9 s on 8 vCPUs (AMD EPYC).", "RPBE relaxation of a clean slab, 2 runs (80 atoms): 50 to 303 s each on 16 vCPUs (AMD EPYC).", "RPBE single point of a clean slab, with the search for lower states, in the DFT code (80 atoms): 371 s on 16 vCPUs (AMD EPYC).", "RPBE states of a free atom in the DFT code (1 atoms): 41 s on 8 vCPUs (AMD EPYC).", "RPBE points that settle a minimum, and its search for lower states, in the DFT code, 3 runs (81 atoms): 26 to 37 s each on one H100.", "RPBE points that settle a saddle, and its search for lower states, in the DFT code, 4 runs (81 atoms): 30 to 43 s each on one H100."]}